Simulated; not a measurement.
{"formula": "Cs3As", "space_group": "P6_3cm", "property": "relaxed structure and ground state", "method": {"name": "B3LYP", "program": "dft", "in_general": "The crystal is relaxed with density functional theory in a plane-wave PAW code, using B3LYP, a hybrid functional that was fitted to molecules, with a fifth of exact exchange, with spin. DFT starts from a learned potential's guess (PET-MAD or PET-OMat) where that lies near the starting structure, and from the starting structure too where the guess goes far. A few collinear magnetic orders are tried wherever a moment survives, and the relaxation keeps the starting symmetry unless such an order lowers it. All this is at 0 K, for perfectly ordered crystals, without zero-point energy, spin–orbit coupling, a Hubbard U or long-range dispersion forces. Here r²SCAN relaxes each crystal first and searches its magnetic orders. B3LYP then relaxes it again on a coarser k-mesh, and its energy is corrected to the usual mesh by the change that r²SCAN shows between the two. In HSE06, where we tested it, that leaves an error of about 2 meV per atom in an insulator, and up to 20 in a metal. Where both functionals give a crystal no moments and a gap of over 0.15 eV, and r²SCAN shows that the coarser mesh displaces its structure, that is corrected in the same way."}, "values": {"volume_Å3_per_atom": 53.26, "density_g_per_cm3": 3.69, "formation_energy_eV_per_atom": -0.345, "band_gap_eV": 0.62, "least_direct_gap_eV": 0.74, "magnetic_order": "none"}, "structure": {"cell": {"a": 11.298, "c": 11.563}, "sites": [["Cs", "2a", 0, 0, 0], ["Cs", "4b", "1/3", "2/3", 0.1008], ["Cs", "6c", 0.2887, 0, 0.232], ["Cs", "6c", 0.3729, 0, 0.8952], ["As", "6c", 0.3276, 0, 0.5647]], "relaxed_in": "B3LYP", "starting_structure": "a measured one from the Crystallography Open Database", "before_relaxation": {"space_group": "P6_3cm", "cell": {"a": 10.783, "c": 11.147}, "sites": [["Cs", "2a", 0, 0, 0], ["Cs", "4b", "1/3", "2/3", 0.1258], ["Cs", "6c", 0.2957, 0, 0.2427], ["Cs", "6c", 0.3669, 0, 0.9112], ["As", "6c", 0.3284, 0, 0.5773]]}}, "measured": ["Measured at an unlisted temperature: a = 10.783 Å and c = 11.147 Å (Hirt and Deiseroth, Zeitschrift für Kristallographie - New Crystal Structures 218, 6, 2003; COD 8100296). The relaxed volume is 13.9% larger. In the measured cell, the relaxed fractional coordinates put every atom within 0.16 Å of its measured place."], "notes_on_the_results": {"notes": ["Relaxed Cs₃As: space group P6_3cm, 24 atoms in the primitive cell, 53.26 Å³ per atom, 3.69 g/cm³", "Neighbours: Cs1 has 3 As at 3.78 Å [CsAs₃, with angles of 116°]. Cs2 has 3 As at 3.82 Å [CsAs₃ trigonal plane]. Cs3 has 3 As (1 at 3.87 and 2 at 4.00 Å) and 1 Cs at 4.01 Å [CsAs₃, with angles of 106 and 121°; 1 more As at 4.75 Å]. Cs4 has 4 As (1 at 3.86, 1 at 3.91 and 2 at 4.44 Å) and 7 Cs at 4.01 to 4.38 Å [CsAs₄ tetrahedron, uneven bonds, angles 92 to 128°]. As has 10 Cs at 3.78 to 4.44 Å.", "Formation energy: −0.345 eV per atom, from bcc Cs (space group Im-3m) and grey As (space group R-3m).", "Magnetism: no moments.", "r²SCAN had relaxed the crystal to 47.81 Å³ per atom.", "Band gap (B3LYP): 0.62 eV, indirect, from M to Γ. The least direct gap is 0.74 eV, at Γ. On this structure r²SCAN's gap is 0.10 eV, and its least direct gap is 0.19 eV."]}, "run_times": {"this_calculation": ["r²SCAN single point, 3 runs (24 atoms): from 25 s (3×3×3 k-mesh, light settings) to 3.7 min (18 k-points, spin-polarised) on 4 vCPUs, summing to 4.6 min.", "r²SCAN single point, 2 runs (24 atoms): 32 s (4×4×4 k-mesh) and 36 s (3×3×3 k-mesh, spin-polarised, light settings) on 16 vCPUs (Intel Xeon).", "r²SCAN relaxation, 2 runs (24 atoms): 53 s (3×3×3 k-mesh, 6 steps) and 58 s (4×4×4 k-mesh, 2 steps) on 16 vCPUs (Intel Xeon).", "B3LYP relaxation (24 atoms, 2×2×2 k-mesh, 7 steps): 61 s on 32 vCPUs (AMD EPYC).", "r²SCAN single point with band energies, 2 runs (24 atoms, 3×3×3 k-mesh): 22 s (bands at 18 k-points) and 34 s (bands at 39 k-points) on 16 vCPUs (AMD EPYC).", "B3LYP single point (24 atoms, 2×2×2 k-mesh): 17 s on 32 vCPUs (AMD EPYC).", "B3LYP single point with band energies, 2 runs (24 atoms, 2×2×2 k-mesh): 29 s (bands at 1 k-point) and 53 s (bands at 3 k-points) on 32 vCPUs (AMD EPYC).", "Together these used 2.8 vCPU-hours."]}}